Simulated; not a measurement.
{"formula": "ZnMn5Cl12", "space_group": "C2/m", "property": "effective masses", "method": {"name": "r²SCAN+U+rVV10 without spin–orbit coupling or phonons, as the bare bands' conductivity masses, averaged over each edge's carriers at 300 K", "program": "The DFT code and BoltzTraP2 26.3.1", "known_error": "We have no test on magnets, whose masses depend strongly on the functional and the U."}, "notes": ["The layers lie in the ab plane.", "A carrier's mass is the harmonic mean over directions.", "The distance to the next band is the least at one k-point, among the states within 0.1 eV of the edge.", "A density-of-states mass is that of one band with both spins which would hold as many carriers.", "Spin–orbit coupling splits a degenerate valence top, and can make the holes' density-of-states mass lighter.", "The moments are held in their order, which a real crystal may have lost at 300 K. Another order, even of nearly the same energy, can halve or double a heavy mass.", "Values are capped at 50 mₑ. A heavier mass is only rough, and the interpolation's noise can make it far too light.", "The calculated cell is nearly 3 copies of a smaller one. That folds the bands, so the next band can be the same one, brought from another wavevector.", "These masses can depend strongly on the U, and with the same U two codes differed by a quarter in one of our tests. Real carriers in such a crystal may hop as small polarons, which are left out.", "The remaining notes are on the crystal's structure and ground state.", "In our tests on five chlorides and bromides, the gap in r²SCAN with a U was up to 1.5 eV too narrow.", "r²SCAN+U+rVV10 can choose the wrong magnetic order, or give one to a crystal that really has none."], "caution": "The crystal's structure or ground state is in some doubt; see the notes after the results.", "structure": {"cell": {"a": 6.347, "b": 10.994, "c": 11.812, "beta": 79.68}, "sites": [["Zn", "2a", 0, 0, 0], ["Mn", "2d", 0, 0.5, 0.5], ["Mn", "4g", 0, 0.3333, 0], ["Mn", "4h", 0, 0.1667, 0.5], ["Cl", "4i", 0.2072, 0, 0.3793], ["Cl", "4i", 0.3635, 0, 0.8821], ["Cl", "8j", 0.1228, 0.1621, 0.1179], ["Cl", "8j", 0.2068, 0.3332, 0.3792]], "relaxed_in": "r²SCAN+U+rVV10 (U = 1.7 eV on Mn)", "starting_structure": "a guess, made by putting other elements into another crystal's structure, and relaxing or resizing it with learned potentials"}, "values": {"electron_mass_mₑ": 1.6, "electron_masses_by_direction_mₑ": {"along b": 1.1, "along a": 1.1, "normal to the ab plane": "over 50"}, "electron_mass_within_layers_mₑ": 1.1, "electron_density_of_states_mass_mₑ": 2.5, "effective_density_of_conduction_states_at_300_K_per_cm3": 9.9e+19, "distance_to_the_next_conduction_band_of_its_spin_eV": 0.33, "distance_to_the_conduction_bottom_of_the_other_spin_eV": 0.07, "hole_mass_mₑ": 2.8, "hole_masses_by_direction_mₑ": {"along a": 1.9, "along b": 1.9, "normal to the ab plane": "over 50"}, "hole_mass_within_layers_mₑ": 1.9, "hole_density_of_states_mass_mₑ": 3.7, "effective_density_of_valence_states_at_300_K_per_cm3": 1.8e+20, "distance_to_the_next_valence_band_of_its_spin_eV": 0.0, "distance_to_the_valence_top_of_the_other_spin_eV": 0.15}, "ground_state": {"method": "r²SCAN+U+rVV10", "program": "dft", "energy_above_hull_meV_per_atom": 5, "magnetic_order": "ferrimagnetic", "kind_of_order_is_decided_in_this_method": false}, "notes_on_the_results": {"notes": ["Electrons: 1.06 mₑ along b, 1.06 along a and 1900 normal to the ab plane, with a harmonic mean of 1.59. Within the layers the harmonic mean is 1.06. Their density-of-states mass, that of one band with both spins which would hold as many carriers as all their valleys do, is 2.50 mₑ. At the edge's own wavevector, the next band of its spin lies 0.51 eV higher. Among the states within 0.1 eV of the edge, that vertical distance falls to about 0.33 eV. The other spin's edge lies about 0.07 eV higher.", "Holes: 1.89 mₑ along a, 1.90 along b and over 1600 normal to the ab plane, with a harmonic mean of 2.84. Within the layers the mass runs from 1.89 mₑ along a to 1.90 along b, with a harmonic mean of 1.90. Their density-of-states mass, that of one band with both spins which would hold as many carriers as all their valleys do, is 3.70 mₑ. Two bands of one spin meet at the edge, to within 5 meV. The other spin's edge lies about 0.15 eV lower.", "The remaining notes are on the crystal's structure and ground state.", "The magnetic order is undecided, since the lowest states are too close to rank with confidence.", "The gap depends on the order: in r²SCAN+U+rVV10 and on the same k-points, another state, with opposed spins and no net moment, has a gap that is 0.40 eV wider."]}, "run_times": {"this_property": ["r²SCAN+U+rVV10 single point with band energies, 7 runs (18 atoms, 96 k-points, spin-polarised): from 20 s (bands at 18 k-points) to 3.4 min (bands at 320 k-points) on 16 vCPUs, summing to 9.7 min.", "BoltzTraP2, band interpolation and Boltzmann transport (18 atoms, 15 bands, 562 irreducible k-points): 18 s on 4 vCPUs (AMD EPYC).", "Together these used 2.6 vCPU-hours."]}}